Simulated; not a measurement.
{"formula": "La6RuZn2", "space_group": "Amm2", "property": "Bader charges", "method": {"name": "r²SCAN, with Bader's analysis of the density", "program": "our DFT code", "known_error": "In our tests on over 100 crystals, our DFT code's and VASP's mean charges of an element differed by 0.01 e in the median, and by about 0.3 e at most, in perchlorates, where our DFT code's match a calculation with all the electrons."}, "notes": ["Sites are numbered by element in the order of the structure's list, and are given only where an element's atoms differ by 0.05 e or more.", "A Bader charge is not an oxidation state: in a salt it's usually smaller, and in an alloy it also counts how the atoms share the space.", "Our own script averages the atoms' charges, and gives any maximum of the density on a bond between two like atoms of a non-metal or metalloid to those atoms.", "Electrons between the atoms, as in an electride, count as an atom's unless the density has a maximum there."], "values": {"mean_charges_e": {"La": 0.75, "Ru": -1.82, "Zn": -1.33}, "charges_of_unlike_sites_e": {"La1": 0.91, "La2": 0.62, "La3": 0.78, "La4": 0.69}, "mean_basin_volumes_Å3": {"La": 28.7, "Ru": 28.4, "Zn": 30.8}}, "structure": {"cell": {"a": 3.967, "b": 15.358, "c": 8.608}, "sites": [["La", "2a", 0, 0, 0], ["La", "2b", 0.5, 0, 0.3459], ["La", "4d", 0, 0.2016, 0.3702], ["La", "4e", 0.5, 0.1223, 0.6942], ["Ru", "2a", 0, 0, 0.6336], ["Zn", "4e", 0.5, 0.1652, 0.0758]], "relaxed_in": "r²SCAN", "starting_structure": "a calculated one from the Alexandria database"}, "ground_state": {"method": "r²SCAN", "program": "our DFT code", "energy_above_hull_meV_per_atom": 54, "magnetic_order": "none"}, "run_times": {"this_property": ["Our DFT code, r²SCAN single point with Bader charges (9 atoms, 336 k-points): 67 s on 4 vCPUs (Intel Xeon)."]}}